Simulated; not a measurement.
{"formula": "LaCuSe2", "space_group": "P2_1/c", "property": "effective masses", "method": {"name": "r²SCAN+rVV10 without spin–orbit coupling or phonons, as the bare bands' conductivity masses, averaged over each edge's carriers at 300 K", "program": "The DFT code and BoltzTraP2 26.3.1"}, "notes": ["A carrier's mass is the harmonic mean over directions.", "The distance to the next band is the least at one k-point, among the states within 0.1 eV of the edge.", "Coordinates of k are in the reciprocal axes of the conventional cell.", "The remaining notes are on the crystal's structure and ground state.", "A crystal with this formula and space group has been made, but this one began from another, predicted structure, and needn't have the same arrangement of atoms.", "r²SCAN+rVV10 puts Cu's and Ag's filled d levels too high, so such a compound's gap is typically 0.6 to 1.1 eV too narrow, and can close."], "caution": "Some of these results are doubtful; see the notes after them.", "structure": {"cell": {"a": 6.796, "b": 7.114, "c": 8.148, "beta": 107.51}, "sites": [["La", "4e", 0.2704, 0.2143, 0.4436], ["Cu", "4e", 0.2411, 0.7363, 0.6755], ["Se", "4e", 0.06, 0.7079, 0.8828], ["Se", "4e", 0.5004, 0.0084, 0.2294]], "relaxed_in": "r²SCAN+rVV10", "starting_structure": "a calculated one from the Alexandria database"}, "values": {"electron_mass_mₑ": 0.32, "electron_masses_by_direction_mₑ": {"at 4° from the normal to the bc plane": 0.25, "along b": 0.3, "at 4° from c": 0.5}, "electron_density_of_states_mass_mₑ": 0.3, "effective_density_of_conduction_states_at_300_K_per_cm3": 4.2e+18, "conduction_bottom_at": "zone-boundary point k = (0.5, 0, 0)", "distance_to_the_next_conduction_band_eV": 1.22, "hole_mass_mₑ": 0.57, "hole_masses_by_direction_mₑ": {"along b": 0.22, "normal to the bc plane": 2.0, "along c": 5.2}, "hole_density_of_states_mass_mₑ": 1.3, "effective_density_of_valence_states_at_300_K_per_cm3": 3.6e+19, "valence_top_at": "zone-boundary point k = (0.5, 0, 0)", "distance_to_the_next_valence_band_eV": 0.08}, "ground_state": {"method": "r²SCAN+rVV10", "program": "dft", "energy_above_hull_meV_per_atom": 46, "magnetic_order": "none"}, "notes_on_the_results": {"notes": ["The gap of these bands, 0.21 eV, is well under HSE06's with spin–orbit coupling, 0.65, so a light band's mass is probably too light.", "The remaining notes are on the crystal's structure and ground state.", "The crystal's relaxation moved far from the starting structure.", "The crystal lies 46 meV per atom above another structure of this formula, a measured one (COD 1532579) in space group P2_1/c too but with its atoms arranged differently."], "on_the_method": {"known_error": "These bands' gap is far from HSE06's, which our tests don't cover, and a light band's mass can then be off by a factor of two or more."}}, "run_times": {"this_property": ["r²SCAN+rVV10 single point with band energies, 6 runs (16 atoms, 60 k-points): from 17 s (bands at 48 k-points) to 59 s (bands at 254 k-points) on 16 vCPUs (AMD EPYC), summing to 4.6 min.", "BoltzTraP2, band interpolation and Boltzmann transport (16 atoms, 5 bands, 719 irreducible k-points): 24 s on 4 vCPUs (AMD EPYC).", "Together these used 75 vCPU-minutes."]}}